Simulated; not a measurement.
{"what": "Modifying a surface, as before an etch: OH replaced by Cl, on α-cristobalite SiO₂(101) with 4.9 single silanols per nm²", "coverage": "4 exchanges in the cell, which is 2.5 per nm², or 1 for each (1×1) cell of the unreconstructed face", "series": "The coverage changes, through 1, 2, 4, 6 and 8 in the cell.", "method": "Plane-wave PAW DFT in our DFT code, with a smooth cutoff centred on 570 eV, a Γ-centred 2×2 mesh, a dipole correction, and Gaussian smearing of 0.02 eV, extrapolated to zero. Slabs and gases were relaxed in r²SCAN+rVV10. RPBE, rev-vdW-DF2 and HSE06 are single points on the r²SCAN+rVV10 structures and lattice, and of those only rev-vdW-DF2 has dispersion. The cell keeps the untreated lattice, so a modified layer can be strained. Energies have no zero-point, thermal or spin–orbit terms, and none is a barrier. Each slab's energy had a search for lower electronic states, spin-polarised ones included (a lighter one in HSE06). Each gas is the lowest of a few shapes, in each functional's own lowest spin, which needn't be the measured ground state.", "starting_surface": "H₁₆O₆₄Si₃₂, over 163.2 Å². The slab was cut from the bulk crystal, with two sheets of tetrahedra. Its lowest layers are held at the bulk's places, and their cut bonds are capped with H. Its top was annealed with the learned potential PET-MAD-S 1.6, and r²SCAN+rVV10 then chose among several forms.", "search": "Basin hopping with short anneals, on the learned potentials PET-MAD-XS and PET-MAD-S (1.6), which have no spin, tried 6,157 structures, with the added atoms on the surface, in its bonds and beneath it. The lowest structures with other added elements were also tried here, first on a learned potential. The surface's own atoms could move, but none was added or lost beyond the exchange, which fixes only the net composition. A structure didn't count if a molecule had come off (but for a hydride that hydrogen bonds hold), if two like added atoms had bonded, if one lay among the held atoms, or if it stood over 6 Å above the starting top. DFT calculated 9 of them and relaxed 9, with PET-MAD-S choosing the optimiser's steps. The lowest in this cell needn't be the real surface's form, nor one that it can reach.", "known_errors": "This surface's values haven't been checked against measurements. On elemental metals, r²SCAN+rVV10 overbound 14 measured adatoms by a mean 12% of their bonds (0.41 eV), and RPBE erred by 5%. Against nine measured enthalpies of reactions among main-group gases, the bare electronic energies were off by a mean 2% (0.16 eV) in r²SCAN+rVV10, 8% in RPBE, 5% in rev-vdW-DF2 and 2% in HSE06. Against four of tungsten's fluorides, which also lack spin–orbit coupling, r²SCAN+rVV10 overbound by a mean 7% (0.9 eV). Removal energies haven't been checked against measurements, and aren't etch rates. They can jump by several eV between coverages, with how well the hole heals. Of about 1,600 whose remaining atoms another calculation also reached, a fifth were over 10% lower with the rest in its lowest known form. RPBE's removal energies can be far below the others'. In one test each on Si, TiN and HfO₂, relaxing the slabs in RPBE at its own volume raised them by 1, 5 and 19% (up to 0.65 eV), which closed under a fifth of that difference. A second search, twice as hard and from another seed, ended over 0.05 eV a cell above or below the first in 3 of 78 plain overlayers, and in 33 of 76 rebuilt layers. Those 33 differed by a median 3% of the mean reaction energy (0.04 eV), and four by over 10%. On the same structures and one k-point, VASP differed from our DFT code by a mean 0.7% in both 173 reaction energies (0.01 eV) and 100 removal energies (0.03 eV).", "lowest_structure_in_r²SCAN+rVV10": "The added atoms lie on the surface, and break none of its back bonds.", "reaction_energies_eV (negative is downhill)": [{"reaction": "OH(surface) + HCl(g) → Cl(surface) + H₂O(g)", "mean_from_the_starting_surface": {"r²SCAN+rVV10": 0.18, "RPBE": 0.14, "rev-vdW-DF2": 0.17, "HSE06": 0.18}, "methods_on_its_sign": "they agree", "mean_from_2_to_4_in_the_cell": {"r²SCAN+rVV10": 0.19, "RPBE": 0.15, "rev-vdW-DF2": 0.16, "HSE06": 0.19}}, {"reaction": "OH(surface) + 1/2 Cl₂(g) → Cl(surface) + 1/2 O₂(g) + 1/2 H₂(g)", "mean_from_the_starting_surface": {"r²SCAN+rVV10": 1.71, "RPBE": 1.6, "rev-vdW-DF2": 1.73, "HSE06": 1.82}, "methods_on_its_sign": "they agree"}], "the_modified_layer": {"about": "All in r²SCAN+rVV10, as means over each group. For the surface's own atoms, two numbers are the values before and after the modification. Bonds are judged by distance. A back bond joins two of the starting surface's atoms, other than H and terminal groups, and counts as broken once it's 25% longer or another atom has gone into it. ICOHP (more negative for a stronger covalent bond, and not a bond energy) and the bond order ICOBI come from our DFT code's own, still provisional projection, and compare only between bonds of the same elements. Bader's charges are left out where their basins are in doubt. Löwdin's depend on the projection, and show only trends.", "added_atoms": [{"atoms": "4 Cl, bonded to 1 Si", "height_over_those_Å": 1.87, "Bader_charge_e": -0.78, "Löwdin_charge_e": -0.23, "Cl–Si": {"length_Å": 2.034, "ICOHP_eV": -8.08, "ICOBI": 0.89}}], "lowest_and_highest_added_atom_over_the_starting_top_Å": [-0.08, 0.27], "mean_distance_to_the_nearest_like_added_atom_Å": {"Cl": 3.74}, "the_surface's_atoms": [{"atoms": "4 Si, bonded to 1 Cl of the added atoms", "rise_Å": -0.01, "Bader_charge_e": [3.35, 3.3], "change_of_Löwdin_charge_e": -0.16, "back_bonds_an_atom": {"before": 3.0, "kept": 3.0}, "kept_back_bonds": {"to": "O", "length_Å": [1.618, 1.611], "ICOHP_eV": [-8.98, -8.9], "ICOBI": [0.752, 0.763]}}], "broken_back_bonds_in_the_cell": 0}, "levels_eV": {"about": "The edges are the highest filled and lowest empty levels on the mesh, from the vacuum over the top face. The whole slab's are often states of its untreated back. They are a thin slab's, which may be surface states, and aren't the bulk's ionisation energy or electron affinity.", "edges": {"r²SCAN+rVV10": {"before": {"whole_slab": [-8.3, -1.58]}, "after": {"whole_slab": [-8.47, -1.75]}}, "HSE06": {"before": {"whole_slab": [-9.16, -1.4]}, "after": {"whole_slab": [-9.28, -1.52]}}}, "rise_of_the_vacuum_level_over_the_held_atoms'_potential": {"r²SCAN+rVV10": 0.39, "RPBE": 0.39, "rev-vdW-DF2": 0.36, "HSE06": 0.39}}, "other_structures": {"others_that_r²SCAN+rVV10_relaxed_to_within_0.01_to_0.2_eV_a_cell": 6, "some_with_other_sites_or_bonds (which needn't be the next lowest)": [{"r²SCAN+rVV10_energy_above_this_one_eV_a_cell": 1.54, "added_atoms": "4 Cl bonded to 1 Si. Broken bonds of the surface's own: 1."}]}, "structure": {"about": "Relaxed in r²SCAN+rVV10, in Cartesian Å, and without its 52 deepest atoms.", "cell": [[12.857, 0.0, 0.0], [-2.052, 12.692, 0.0], [0.0, 0.0, 28.0]], "added": ["Cl 4.94 11.40 10.60", "Cl -0.46 5.05 10.60", "Cl 8.68 4.90 10.24", "Cl 1.22 11.24 10.24"], "others": ["H 7.83 8.10 10.53", "H 2.42 1.76 10.52", "O 8.67 8.52 10.32", "O 3.26 2.18 10.32", "H 12.43 2.44 10.12", "H 4.97 8.79 10.12", "O 5.31 7.93 9.86", "O -0.09 1.58 9.86", "O 4.76 3.72 8.85", "O 10.16 10.07 8.85", "Si 8.86 9.10 8.83", "Si 3.46 2.76 8.83", "O 1.04 6.88 8.83", "O 8.50 0.53 8.83", "Si 5.16 12.26 8.77", "Si -0.24 5.91 8.77", "O 11.30 6.76 8.40", "O 5.90 0.41 8.40", "O 7.56 9.95 8.37", "O 2.15 3.60 8.37", "Si 5.06 7.39 8.35", "Si 12.52 1.05 8.35", "Si 8.70 4.20 8.34", "Si 1.24 10.54 8.34", "O 2.16 9.22 8.26", "O 9.61 2.87 8.26", "O 5.91 6.03 8.22", "O -1.54 12.37 8.22", "O 10.98 0.69 8.00", "O 3.53 7.03 7.99", "O -0.25 10.14 7.88", "O 7.21 3.79 7.88", "Si 9.51 1.31 7.85", "Si 2.05 7.66 7.84", "Si 5.74 4.47 7.83", "Si -1.72 10.82 7.83", "O 3.66 1.59 7.72", "O 9.06 7.93 7.72", "O 5.32 11.09 7.67", "O -0.08 4.74 7.67", "O 9.31 5.32 7.36", "O 1.86 11.67 7.36", "Si 10.08 6.75 7.33", "Si 4.68 0.40 7.33", "Si 6.37 9.91 7.29", "Si 0.97 3.56 7.29", "O 5.60 8.49 7.28", "O 0.20 2.14 7.28", "O 8.93 1.14 6.34", "O 1.48 7.48 6.34", "O 5.14 4.30 6.33", "O 10.55 10.65 6.33"]}, "run_times": ["r²SCAN+rVV10 relaxation of the starting surface in our DFT code, with other functionals' single points (112 atoms): 327 s on 16 vCPUs (AMD EPYC).", "r²SCAN+rVV10 relaxations of a gas in our DFT code, with other functionals' single points, 5 runs (2 to 3 atoms): 29 to 800 s each on 8 vCPUs (AMD EPYC).", "r²SCAN+rVV10 relaxations with the treatment undone, in our DFT code (112 atoms): 583 s on 16 vCPUs (AMD EPYC).", "HSE06 single points in our DFT code, from r²SCAN+rVV10's states (112 atoms): 36 s on one H100.", "basin hopping on the learned potentials PET-MAD-XS and PET-MAD-S (1.6), 2 runs (108 atoms): 1,263 to 1,501 s each on 16 vCPUs (AMD EPYC).", "r²SCAN+rVV10 relaxations of a coverage's candidates in our DFT code, with other functionals' single points (108 atoms): 944 s on 16 vCPUs (AMD EPYC).", "relaxations with a learned potential, and not DFT (108 atoms): 1 s on one shared H100.", "a look for atoms to remove, on the learned potential PET-MAD-S (1.6): 1 s on 16 vCPUs (AMD EPYC).", "HSE06 single points in our DFT code, from r²SCAN+rVV10's states (108 atoms): 33 s on one H200."]}